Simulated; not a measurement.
{"material": "monolayer TiS₃ on TiTe₂", "family": "contacts to monolayer semiconductors", "design": {"channel": "TiS3", "contact": "TiTe2", "face": null}, "system": "monolayer TiS₃ on TiTe₂", "channel": "TiS₃", "contact": "TiTe₂", "contact_structure": "1T", "contact_face": "(0001)", "method": "One unstrained sheet on a slab of the contact, relaxed in r²SCAN+rVV10 by our DFT code, with 0.1 eV of Gaussian smearing, from a structure that the learned potential PET-MAD had chosen and relaxed. The free sheet's HSE06 band edges, with spin–orbit shifts from r²SCAN in VASP, are placed by the electrostatic potential at the sheet's innermost atoms. The values are the cells' weighted mean.", "check_against_measurements": {"summary": "Against published spectra of 18 monolayers on clean conductors (such as those of Bruix et al.), hole barriers were 0.20 eV off (root mean square, and 0.64 at worst), and the change from one channel to another 0.13 eV off, while three monolayer transistors' electron barriers (Xing et al. and Liu et al.) were 0.16 to 0.63 eV under the calculated ones. The change from one contact to another is much less sure: in those spectra it was 0.23 eV off, no better than predicting no change (0.20), and in devices, mostly of thicker flakes that were calculated as one sheet, it was 0.34 eV off against 0.42, a gain that rests on one laboratory's series, with only 5 of 14 large calculated changes measured at half their size or more. One more measured contact gave no result, as its relaxation didn't settle. A later comparison, with one spectrum each of MoSSe, WSSe, PtTe₂, phosphorene, arsenene and PbI₂ (such as that of Sakano et al.), was worse: their hole barriers were 0.38 eV off (0.73 for phosphorene), and a change of channel 0.41 eV, against 0.73 for predicting none. Beyond those, only the dichalcogenides of Mo and W, PtSe₂, InSe and GaSe were compared. The other properties, the metallic compounds and most of the other contacts weren't.", "properties": {"electron barrier": {"bar": "missed, with an error of 0.23 eV in a change of contact in spectra, against 0.20 for predicting no change, though it met the bar in devices and, over all the spectra, for a change of channel", "least_change_taken_as_resolved": "0.45 eV"}, "hole barrier": {"bar": "missed, with an error of 0.23 eV in a change of contact in spectra, against 0.20 for predicting no change, though it met the bar in devices and, over all the spectra, for a change of channel", "least_change_taken_as_resolved": "0.45 eV"}}, "failed": {"a barrier's change between two contacts, against spectra": "an error in a change of 0.23 eV, against a bar of 0.40 and 0.20 for predicting no change, though it beat that against devices"}}, "limits": "This is an ideal, clean and static contact to an undoped sheet, unlike a metal that is evaporated straight onto one. The free sheet's edges are moved rigidly, which leaves out the contact's screening of the gap and the mixing of their states. Barriers read from transistors can be far lower. Only pure Fe, Co and Ni have spin, and no charge density wave is looked for, though a contact's free top layer can relax into one. The sheet can shift one thin slab's work function by up to about 0.3 eV.", "definitions": "The electron barrier is the sheet's conduction edge less the Fermi level, and the hole barrier the Fermi level less its valence edge. The spacing is between the two facing planes of atoms. The work of separation parts the two without letting either relax.", "free_sheet": {"structure": "ZrSe₃ type", "lattice_A": [3.401, 5.006], "ionisation_energy_eV": 5.817, "electron_affinity_eV": 4.702}, "values": {"electron_barrier_eV": 0.415, "hole_barrier_eV": 0.7, "work_function_of_slab_underside_eV": 5.01, "vacuum_level_change_on_adding_sheet_eV": 0.105, "rigid_work_of_separation_J_per_m2": 0.286, "spacing_between_outer_planes_A": 3.506}, "cells": [{"contact_thickness": "2 layers", "contact_strains": [0.0259, -0.0266], "area_A2": 136.2, "weight": 1, "values": {"electron_barrier_eV": 0.415, "hole_barrier_eV": 0.7, "work_function_of_slab_underside_eV": 5.01, "vacuum_level_change_on_adding_sheet_eV": 0.105, "rigid_work_of_separation_J_per_m2": 0.286, "spacing_between_outer_planes_A": 3.506}, "largest_force_eV_per_A": 0.018, "structure_from_learned_potential": {"cell_A": [[0.0, 10.012, 0.0], [-13.604, 0.0, 0.0], [0.0, 0.0, 33.435]], "symbols": ["Ti", "Ti", "S", "S", "S", "S", "S", "S", "Ti", "Ti", "S", "S", "S", "S", "S", "S", "Ti", "Ti", "S", "S", "S", "S", "S", "S", "Ti", "Ti", "S", "S", "S", "S", "S", "S", "Ti", "Ti", "S", "S", "S", "S", "S", "S", "Ti", "Ti", "S", "S", "S", "S", "S", "S", "Ti", "Ti", "S", "S", "S", "S", "S", "S", "Ti", "Ti", "S", "S", "S", "S", "S", "S", "Te", "Te", "Te", "Te", "Te", "Te", "Te", "Te", "Te", "Te", "Te", "Ti", "Ti", "Ti", "Ti", "Ti", "Ti", "Ti", "Ti", "Ti", "Ti", "Ti", "Te", "Te", "Te", "Te", "Te", "Te", "Te", "Te", "Te", "Te", "Te", "Te", "Te", "Te", "Te", "Te", "Te", "Te", "Te", "Te", "Te", "Te", "Ti", "Ti", "Ti", "Ti", "Ti", "Ti", "Ti", "Ti", "Ti", "Ti", "Ti", "Te", "Te", "Te", "Te", "Te", "Te", "Te", "Te", "Te", "Te", "Te"], "positions_A": [[-11.899, 0.277, 24.93], [-10.215, 2.786, 22.251], [-11.908, 1.751, 20.768], [-10.202, 1.291, 26.429], [-11.941, 3.788, 20.732], [-10.198, 4.264, 26.429], [-11.906, 2.782, 24.018], [-10.2, 0.28, 23.159], [-11.898, 5.282, 24.93], [-10.186, 7.799, 22.256], [-11.871, 6.755, 20.795], [-10.2, 6.296, 26.429], [-11.897, 8.79, 20.725], [-10.196, 9.271, 26.429], [-11.889, 7.79, 24.022], [-10.198, 5.286, 23.159], [-8.498, 0.277, 24.927], [-6.815, 2.779, 22.254], [-8.526, 1.754, 20.761], [-6.803, 1.289, 26.431], [-8.517, 3.791, 20.738], [-6.799, 4.263, 26.426], [-8.508, 2.781, 24.016], [-6.796, 0.28, 23.158], [-8.498, 5.283, 24.927], [-6.785, 7.791, 22.251], [-8.486, 6.773, 20.754], [-6.802, 6.294, 26.431], [-8.475, 8.81, 20.748], [-6.796, 9.269, 26.426], [-8.488, 7.788, 24.017], [-6.798, 5.286, 23.158], [-5.097, 0.278, 24.929], [-3.412, 2.775, 22.26], [-5.112, 1.786, 20.718], [-3.401, 1.288, 26.434], [-5.123, 3.821, 20.799], [-3.399, 4.262, 26.428], [-5.107, 2.777, 24.02], [-3.395, 0.28, 23.16], [-5.099, 5.283, 24.929], [-3.385, 7.79, 22.257], [-5.068, 6.79, 20.723], [-3.401, 6.294, 26.435], [-5.083, 8.827, 20.776], [-3.396, 9.268, 26.428], [-5.09, 7.786, 24.018], [-3.396, 5.286, 23.164], [-1.696, 0.278, 24.931], [-0.01, 2.782, 22.257], [-1.693, 1.771, 20.733], [0.001, 1.291, 26.432], [-1.742, 3.807, 20.78], [0.005, 4.264, 26.431], [-1.704, 2.778, 24.022], [0.004, 0.28, 23.161], [-1.696, 5.283, 24.933], [0.015, 7.798, 22.262], [-1.654, 6.77, 20.767], [0.004, 6.296, 26.433], [-1.701, 8.806, 20.75], [0.006, 9.271, 26.431], [-1.688, 7.788, 24.023], [0.004, 5.286, 23.165], [-2.397, 7.223, 17.166], [-1.13, 3.593, 17.169], [0.091, -0.048, 17.206], [-6.11, 8.136, 17.174], [-4.851, 4.505, 17.169], [-3.616, 0.852, 17.203], [-9.809, 9.049, 17.185], [-8.567, 5.409, 17.166], [-7.317, 1.766, 17.183], [-12.282, 6.311, 17.167], [-11.018, 2.679, 17.173], [-4.471, 6.638, 15.454], [-3.222, 2.985, 15.481], [-1.986, 9.369, 15.482], [-8.183, 7.545, 15.459], [-6.933, 3.9, 15.465], [-5.693, 0.258, 15.475], [-11.893, 8.456, 15.479], [-10.644, 4.813, 15.455], [-9.4, 1.166, 15.47], [-0.76, 5.724, 15.456], [-13.106, 2.076, 15.474], [-2.839, 5.125, 13.747], [-1.594, 1.489, 13.759], [-0.365, 7.872, 13.752], [-6.551, 6.042, 13.742], [-5.301, 2.398, 13.754], [-4.067, 8.78, 13.751], [-10.265, 6.959, 13.746], [-9.014, 3.306, 13.745], [-7.776, 9.686, 13.748], [-12.729, 4.215, 13.745], [-11.489, 0.578, 13.753], [-2.474, 7.281, 10.436], [-1.237, 3.641, 10.436], [0.0, 0.0, 10.436], [-6.184, 8.192, 10.436], [-4.947, 4.551, 10.436], [-3.71, 0.91, 10.436], [-9.894, 9.102, 10.436], [-8.657, 5.461, 10.436], [-7.42, 1.82, 10.436], [-12.368, 6.371, 10.436], [-11.131, 2.73, 10.436], [-4.535, 6.675, 8.721], [-3.298, 3.034, 8.721], [-2.061, 9.405, 8.721], [-8.245, 7.585, 8.721], [-7.008, 3.944, 8.721], [-5.772, 0.303, 8.721], [-11.955, 8.495, 8.721], [-10.718, 4.854, 8.721], [-9.482, 1.214, 8.721], [-0.824, 5.764, 8.721], [-13.192, 2.124, 8.721], [-2.886, 5.158, 7.0], [-1.649, 1.517, 7.0], [-0.412, 7.888, 7.0], [-6.596, 6.068, 7.0], [-5.359, 2.427, 7.0], [-4.122, 8.798, 7.0], [-10.306, 6.978, 7.0], [-9.07, 3.337, 7.0], [-7.833, 9.709, 7.0], [-12.78, 4.248, 7.0], [-11.543, 0.607, 7.0]]}, "structure_after_dft": {"cell_A": [[0.0, 10.012, 0.0], [-13.604, 0.0, 0.0], [0.0, 0.0, 33.435]], "symbols": ["Ti", "Ti", "S", "S", "S", "S", "S", "S", "Ti", "Ti", "S", "S", "S", "S", "S", "S", "Ti", "Ti", "S", "S", "S", "S", "S", "S", "Ti", "Ti", "S", "S", "S", "S", "S", "S", "Ti", "Ti", "S", "S", "S", "S", "S", "S", "Ti", "Ti", "S", "S", "S", "S", "S", "S", "Ti", "Ti", "S", "S", "S", "S", "S", "S", "Ti", "Ti", "S", "S", "S", "S", "S", "S", "Te", "Te", "Te", "Te", "Te", "Te", "Te", "Te", "Te", "Te", "Te", "Ti", "Ti", "Ti", "Ti", "Ti", "Ti", "Ti", "Ti", "Ti", "Ti", "Ti", "Te", "Te", "Te", "Te", "Te", "Te", "Te", "Te", "Te", "Te", "Te", "Te", "Te", "Te", "Te", "Te", "Te", "Te", "Te", "Te", "Te", "Te", "Ti", "Ti", "Ti", "Ti", "Ti", "Ti", "Ti", "Ti", "Ti", "Ti", "Ti", "Te", "Te", "Te", "Te", "Te", "Te", "Te", "Te", "Te", "Te", "Te"], "positions_A": [[-11.899, 0.28, 24.858], [-10.212, 2.789, 22.191], [-11.911, 1.747, 20.716], [-10.198, 1.299, 26.355], [-11.922, 3.783, 20.659], [-10.2, 4.269, 26.36], [-11.906, 2.786, 23.963], [-10.2, 0.28, 23.086], [-11.898, 5.286, 24.858], [-10.186, 7.8, 22.198], [-11.88, 6.749, 20.754], [-10.196, 6.304, 26.357], [-11.886, 8.783, 20.652], [-10.197, 9.275, 26.358], [-11.892, 7.796, 23.968], [-10.197, 5.286, 23.087], [-8.498, 0.279, 24.855], [-6.811, 2.773, 22.196], [-8.532, 1.751, 20.711], [-6.798, 1.296, 26.357], [-8.498, 3.786, 20.671], [-6.799, 4.266, 26.358], [-8.507, 2.784, 23.963], [-6.796, 0.277, 23.086], [-8.498, 5.285, 24.858], [-6.783, 7.784, 22.191], [-8.499, 6.769, 20.698], [-6.796, 6.302, 26.359], [-8.461, 8.805, 20.688], [-6.797, 9.272, 26.356], [-8.489, 7.789, 23.964], [-6.799, 5.284, 23.086], [-5.096, 0.278, 24.857], [-3.408, 2.766, 22.2], [-5.12, 1.785, 20.653], [-3.397, 1.295, 26.359], [-5.108, 3.82, 20.752], [-3.399, 4.266, 26.358], [-5.105, 2.774, 23.967], [-3.395, 0.277, 23.085], [-5.098, 5.285, 24.858], [-3.384, 7.782, 22.193], [-5.085, 6.788, 20.654], [-3.395, 6.302, 26.36], [-5.075, 8.824, 20.719], [-3.396, 9.272, 26.357], [-5.09, 7.783, 23.963], [-3.397, 5.284, 23.091], [-1.696, 0.279, 24.858], [-0.007, 2.782, 22.194], [-1.696, 1.775, 20.665], [0.004, 1.298, 26.358], [-1.728, 3.81, 20.731], [0.004, 4.268, 26.36], [-1.701, 2.777, 23.967], [0.004, 0.28, 23.085], [-1.696, 5.285, 24.86], [0.016, 7.798, 22.199], [-1.664, 6.768, 20.709], [0.007, 6.304, 26.358], [-1.695, 8.804, 20.685], [0.006, 9.275, 26.359], [-1.691, 7.79, 23.967], [0.005, 5.285, 23.091], [-2.385, 7.219, 17.177], [-1.121, 3.578, 17.18], [0.101, -0.06, 17.207], [-6.095, 8.125, 17.188], [-4.84, 4.494, 17.18], [-3.603, 0.844, 17.207], [-9.8, 9.037, 17.197], [-8.556, 5.398, 17.178], [-7.307, 1.759, 17.197], [-12.274, 6.304, 17.178], [-11.01, 2.667, 17.186], [-4.468, 6.634, 15.471], [-3.218, 2.984, 15.488], [-1.987, 9.366, 15.488], [-8.18, 7.543, 15.477], [-6.929, 3.899, 15.479], [-5.691, 0.259, 15.492], [-11.889, 8.454, 15.485], [-10.64, 4.81, 15.476], [-9.396, 1.163, 15.486], [-0.753, 5.72, 15.472], [-13.106, 2.073, 15.486], [-2.834, 5.12, 13.786], [-1.588, 1.483, 13.793], [-0.361, 7.86, 13.788], [-6.547, 6.035, 13.784], [-5.298, 2.389, 13.792], [-4.067, 8.771, 13.789], [-10.258, 6.948, 13.786], [-9.01, 3.298, 13.788], [-7.772, 9.676, 13.79], [-12.723, 4.209, 13.786], [-11.482, 0.571, 13.792], [-2.474, 7.281, 10.528], [-1.237, 3.641, 10.528], [0.0, 0.0, 10.528], [-6.184, 8.192, 10.528], [-4.947, 4.551, 10.528], [-3.71, 0.91, 10.528], [-9.894, 9.102, 10.528], [-8.657, 5.461, 10.528], [-7.42, 1.82, 10.528], [-12.368, 6.371, 10.528], [-11.131, 2.73, 10.528], [-4.535, 6.675, 8.834], [-3.298, 3.034, 8.834], [-2.061, 9.405, 8.834], [-8.245, 7.585, 8.834], [-7.008, 3.944, 8.834], [-5.772, 0.303, 8.834], [-11.955, 8.495, 8.834], [-10.718, 4.854, 8.834], [-9.482, 1.214, 8.834], [-0.824, 5.764, 8.834], [-13.192, 2.124, 8.834], [-2.886, 5.158, 7.121], [-1.649, 1.517, 7.121], [-0.412, 7.888, 7.121], [-6.596, 6.068, 7.121], [-5.359, 2.427, 7.121], [-4.122, 8.798, 7.121], [-10.306, 6.978, 7.121], [-9.07, 3.337, 7.121], [-7.833, 9.709, 7.121], [-12.78, 4.248, 7.121], [-11.543, 0.607, 7.121]]}}], "notes_on_the_results": {"notes": ["in the slab's own method the sheet's conduction edge lies at +0.05 eV from the Fermi level, so with 0.1 eV of smearing electrons enter that band and hold the Fermi level there; the electron barrier uses HSE06's edge with its spin–orbit shift, which lies at +0.37 eV from that one"]}, "run_times": ["starting structure from the learned potential PET-MAD (130 atoms): 57 s on 16 vCPUs (AMD EPYC).", "r²SCAN+rVV10 relaxation in our DFT code (130 atoms): 643 s on 60 vCPUs (AMD EPYC).", "r²SCAN+rVV10 single point in our DFT code (130 atoms): 213 s on 60 vCPUs (Intel Xeon).", "r²SCAN+rVV10 single points on the whole and its two parts in our DFT code (130 atoms): 130 s on 60 vCPUs (AMD EPYC)."]}